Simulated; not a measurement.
{"formula": "U2TiS5", "space_group": "Pnma", "property": "a calculation that gave no result", "of": {"calculation": "small strains"}, "method": {"name": "small strains, for the crystal as relaxed in r²SCAN", "program": "The DFT code for the ground state"}, "notes": ["The remaining notes are on the crystal's structure and ground state.", "A partly filled 5f shell has several states in r²SCAN, and a calculation can end in one that is up to 0.1 eV per atom above the lowest, with another gap and another ranking of the magnetic orders.", "The ground state's moments on uranium are the spins alone, without the orbital moments that spin–orbit coupling brings. The real moments on uranium, and their order, may be quite different, or they may vanish.", "r²SCAN puts the filled 5f levels of uranium too high and the empty ones too low, which can close a gap, and then makes its magnetic order unreliable.", "Without a U, r²SCAN can turn an insulating sulfide or selenide with moments into a metal, as r²SCAN did GaV₄S₈ in our tests, though most such metals had no gap in HSE06 either.", "r²SCAN can give a metal moments that are too large, or that the real one lacks, and can choose the wrong order."], "structure": {"cell": {"a": 11.1, "b": 7.967, "c": 7.162}, "sites": [["U", "8d", 0.1713, 0.0003, 0.0625], ["Ti", "4c", 0.4947, 0.25, 0.0783], ["S", "4c", 0.2074, 0.25, 0.3481], ["S", "4c", 0.3114, 0.25, 0.8641], ["S", "4c", 0.4951, 0.25, 0.4405], ["S", "8d", 0.0721, 0.0319, 0.679]], "relaxed_in": "r²SCAN", "starting_structure": "a calculated one from the Materials Project"}, "ground_state": {"method": "r²SCAN", "program": "dft", "energy_above_hull_meV_per_atom": 50, "magnetic_order": "ferromagnetic"}, "notes_on_the_results": {"notes": ["A strained cell's electrons did not reach self-consistency.", "The remaining notes are on the crystal's structure and ground state.", "Spin–orbit coupling takes the ground state's density of states at the Fermi level from 0.23 to 0.37 per eV per atom."]}, "run_times": {"this_calculation": ["r²SCAN relaxation in a fixed cell for the elastic constants, with its SCF unconverged, 14 runs (32 atoms, 280 k-points, spin-polarised): 18 to 44 min each on 16 vCPUs (AMD EPYC), summing to 6.3 h."]}}